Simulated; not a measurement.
{"formula": "CaBiBS4", "space_group": "C2/m", "property": "spin–orbit splittings at the band edges", "method": {"name": "r²SCAN with spin–orbit coupling", "program": "dft", "known_error": "In our tests on 11 semiconductors with no atom heavier than tellurium, r²SCAN's split-off energies were typically 5% under the measured ones (in Carrier and Wei, arXiv:cond-mat/0403409), while its gaps are usually too narrow, and its spin splittings have had only one test against measurement (Sakano et al., arXiv:1205.3005)."}, "notes": ["The bands, and so the gap, were made self-consistent with spin–orbit coupling, with no atom moved.", "The crystal has an inversion, which with time reversal keeps every level twofold, so no band's spins are split.", "Coordinates of k are in the reciprocal axes of the conventional cell.", "The remaining notes are on the crystal's structure and ground state.", "With spin–orbit coupling a gap in r²SCAN+rVV10 is usually too narrow, so it needn't be nearer the real one than the gap without."], "caution": "The crystal's structure or ground state is in some doubt; see the notes after the results.", "values": {"r²SCAN_gap_without_the_coupling_eV": 2.09, "r²SCAN_gap_with_the_coupling_eV": 1.94, "valence_top_at": "zone-boundary point k = (1, 0, 0)", "conduction_bottom_at": "zone-boundary point k = (0, 0, 0.5)", "valence_spin_splitting_meV": 0, "valence_spin_splitting_coefficient_α_eV_Å": 0, "conduction_spin_splitting_meV": 0, "conduction_spin_splitting_coefficient_α_eV_Å": 0}, "structure": {"cell": {"a": 12.915, "b": 6.147, "c": 8.519, "beta": 107.36}, "sites": [["Ca", "4i", 0.186, 0, 0.1175], ["Bi", "4i", 0.4789, 0, 0.2543], ["B", "4i", 0.1045, 0, 0.6849], ["S", "4i", 0.0121, 0, 0.8088], ["S", "4i", 0.347, 0, 0.9646], ["S", "8j", 0.15, 0.2532, 0.6228]], "relaxed_in": "r²SCAN+rVV10", "starting_structure": "a calculated one from the Open Quantum Materials Database"}, "ground_state": {"method": "r²SCAN+rVV10", "program": "dft", "energy_above_hull_meV_per_atom": 57, "magnetic_order": "none"}, "notes_on_the_results": {"notes": ["Without the coupling, neither edge is a threefold level that lies clear of the other bands, so no split-off energy is given.", "The remaining notes are on the crystal's structure and ground state.", "Spin–orbit coupling narrows the gap in r²SCAN+rVV10 little, if at all. In our tests on such compounds of Pb, Bi or Po, that gap was typically 20 to 30% narrower than HSE06's, which may itself be too wide."]}, "run_times": {"this_property": ["r²SCAN single point (14 atoms, 30 k-points): 10 s on 4 vCPUs (AMD EPYC).", "r²SCAN single point (14 atoms, 135 k-points): 11 s on 16 vCPUs (AMD EPYC).", "r²SCAN single point with band energies (14 atoms, 30 k-points, bands at 79 k-points): 11 s on 16 vCPUs (AMD EPYC).", "r²SCAN single point with band energies (14 atoms, 30 k-points, bands at 17 k-points): 9 s on 4 vCPUs (AMD EPYC).", "r²SCAN+SOC single point with band energies (14 atoms, 30 k-points, with a search for the band edges over many further k-points): 18 s on 16 vCPUs (AMD EPYC).", "Together these used 12 vCPU-minutes."]}}